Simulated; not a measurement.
{"formula": "Pd3Zn7", "space_group": "C2/m", "property": "orbital make-up of the electronic states", "method": {"name": "r²SCAN, with Löwdin's projections of the states", "program": "our DFT code", "known_error": "In our tests on 61 crystals, our DFT code and VASP agreed within 0.05 eV on a centre and 1 point on a share nine times in ten, but another choice of orbitals often changes a share by 10 to 60% of itself, and typically moves a centre by 0.1 eV, or by 0.3 for an early metal's d and 0.7 for a metal's p."}, "notes": ["Our DFT code projects the states on free atoms' orbitals, made orthogonal by Löwdin's method, and our own script averages over energy, so counts and shares are approximate.", "A shell's centre is the mean energy of the middle 80% of its filled states, over all its element's atoms, and its marks are the means around their 10% and 90% points. Its count includes its share of the bonds, so a formally empty shell has one too.", "In our tests against measurement (in arXiv:1505.05245 and arXiv:2007.11150), r²SCAN put the d states of Zn and Cd 1.6 to 3.2 eV too high.", "Energies are from the Fermi level, and states are counted down to −12 eV, or −17 for Zn 3d. A shell may have gaps between its marks, so its centre is a mean and needn't be a level. Weight in a distant band can pull a mark far out, and the centre too.", "Densities of states are of both spins, and are converged to about 5%, except beside narrow peaks and in dips. Those at the Fermi level are averaged over about 0.1 eV, so beside a steep edge they take in its tail."], "caution": "Some of these results are doubtful; see the notes after them.", "values": {"filled_shells": {"Pd 4d": {"electrons_per_atom": 9.6, "centre_eV": -3.49, "lower_mark_eV": -5.6, "upper_mark_eV": -2.1}, "Zn 3d": {"electrons_per_atom": 10.0, "centre_eV": -7.76, "lower_mark_eV": -8.3, "upper_mark_eV": -7.1}}, "states_at_the_fermi_level_per_eV_per_atom": 0.3, "mean_states_per_eV_per_atom_in_ranges_from_the_fermi_level": {"−1.5 to 0 eV": 0.29, "−0.3 to 0 eV": 0.31, "0 to 0.3 eV": 0.28, "0 to 1.5 eV": 0.24}, "shares_at_the_fermi_level_percent": {"Pd 4d": 18, "Zn 3d": 2, "the rest": 80}, "states_at_the_fermi_level_per_eV_per_atom_of_its_element": {"Pd 4d": 0.18, "Zn 3d": 0.007}}, "structure": {"cell": {"a": 13.921, "b": 3.825, "c": 5.378, "beta": 102.95}, "sites": [["Pd", "2a", 0, 0, 0], ["Pd", "4i", 0.1916, 0, 0.6133], ["Zn", "2c", 0, 0, 0.5], ["Zn", "4i", 0.2016, 0, 0.116], ["Zn", "4i", 0.395, 0, 0.6937], ["Zn", "4i", 0.4015, 0, 0.1941]], "relaxed_in": "r²SCAN", "starting_structure": "a calculated one from the Alexandria database"}, "ground_state": {"method": "r²SCAN", "program": "our DFT code", "energy_above_hull_meV_per_atom": 21, "magnetic_order": "none"}, "notes_on_the_results": {"notes": ["Within 1.5 eV of the Fermi level the density of states, per eV and atom and averaged over about 0.1 eV, is highest (0.33) at −0.70 eV. Within 1.5 eV of the Fermi level it is lowest (0.21) at the upper end of that range.", "The rest of the states lies in shells that aren't named, such as most elements' outer s, or in no orbital, as between the atoms. At the Fermi level it is so large that the named shells are a poor description. Most metals' empty p shells aren't projected on, so their neighbours' counts and shares take in part of that weight."]}, "run_times": {"this_property": ["Our DFT code, r²SCAN single point with density of states (10 atoms, 700 k-points, 4,212-point k-mesh for the density of states): 40 s on 16 vCPUs (AMD EPYC)."]}}